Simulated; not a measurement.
{"formula": "La2Y2Ru", "space_group": "C2/m", "property": "magnetic ground state among collinear orders", "method": {"name": "r²SCAN", "program": "dft", "known_error": "On metals with no moment on V to Ni or in an f shell in our tests, it told rightly whether a magnet has a net moment or is an antiferromagnet in 4 of 7, gave moments to 7 of 18 that have no magnetic order, and made weak magnets' moments several times too large. Its competing phases and elements may have used any of our builds. Put on one zero, their energies agreed within 0.13 meV per atom in nine of ten, but about one magnetic run in fifty ended in another state."}, "notes": ["The moments are spins alone, and a site's is that within a sphere whose radius is about 0.4 of its atom's shortest bond.", "A label such as Y1 counts that element's sites, in the structure's order.", "The polarisation is averaged over about 0.1 eV."], "caution": "Some of these results are doubtful; see the notes after them.", "values": {"magnetic_order": "ferromagnetic", "kind_of_order_is_decided_in_this_method": true, "net_moment_μB_per_formula_unit": 0.48, "magnetisation_T": 0.035, "site_moments_μB": {"Y1": 0.12}, "spin_polarisation_at_fermi_level_percent": 1, "list_of_orders": [{"order": "parallel spins", "energy_meV_per_magnetic_atom": 0}, {"order": "no moments", "energy_meV_per_magnetic_atom": 23}]}, "structure": {"cell": {"a": 24.381, "b": 4.276, "c": 6.174, "beta": 91.12}, "sites": [["La", "4i", 0.0537, 0, 0.2608], ["La", "4i", 0.31, 0, 0.5478], ["Y", "4i", 0.1883, 0, 0.9751], ["Y", "4i", 0.4304, 0, 0.2276], ["Ru", "4i", 0.127, 0, 0.5897]], "relaxed_in": "r²SCAN", "starting_structure": "a calculated one from the Alexandria database"}, "ground_state": {"method": "r²SCAN", "program": "dft", "energy_above_hull_meV_per_atom": 66}, "notes_on_the_results": {"notes": ["By their coarse meshes of k-points, the list's energies can be several meV off.", "DFT often gives a metal weak moments that the real one lacks, so this one's may not be real.", "This is the lowest state found from 11 collinear starts. The list's distances and energies, per magnetic atom, are from rougher runs with fewer k-points, on the structure relaxed from parallel spins. With the two compared states relaxed and with the full k-points, the best other state lies 18.5 meV per magnetic atom higher. Most of the moment lies outside the spheres of the atoms that count as magnetic, so these energies aren't couplings between those atoms' spins. The atoms that count as magnetic here are half of the Y."]}}